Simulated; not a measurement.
{"formula": "LaS2Br2", "space_group": "C2/m", "property": "relaxed structure and formation energy", "method": {"name": "r²SCAN+rVV10", "program": "dft", "known_error": "On layered crystals in our tests, it missed measured formation enthalpies by 0.08 eV per atom and volumes by 1.9% on average. Its competing phases and elements may have used any of our builds. Put on one zero, their energies agreed within 0.13 meV per atom in nine of ten, but about one magnetic run in fifty ended in another state."}, "notes": ["The hull is built from a list of measured and predicted phases of these elements, in the same method. Most of those were relaxed by a learned potential and then loosely by DFT, which in a few left the potential's cell as it was.", "A label such as S1 counts that element's sites, in the structure's order.", "The gap in r²SCAN+rVV10 is typically 20 to 30% too narrow, by our tests."], "caution": "Some of these results are doubtful; see the notes after them.", "structure": {"cell": {"a": 7.506, "b": 14.648, "c": 6.952, "beta": 111.77}, "sites": [["La", "4g", 0, 0.1654, 0], ["S", "4i", 0.0852, 0, 0.2683], ["S", "4i", 0.2494, 0, 0.1008], ["Br", "8j", 0.2356, 0.1985, 0.7391]], "relaxed_in": "r²SCAN+rVV10", "before_relaxation": {"source": "a calculated one, made by putting other elements into a structure from the Materials Project or the Crystallography Open Database and relaxing it with the learned potential PET-OMat", "space_group": "C2/m", "cell": {"a": 8.008, "b": 14.217, "c": 7.967, "beta": 108.41}, "sites": [["La", "4g", 0, 0.1724, 0], ["S", "4i", 0.0862, 0, 0.2266], ["S", "4i", 0.2256, 0, 0.0595], ["Br", "8j", 0.1999, 0.2266, 0.7525]]}}, "values": {"formation_energy_eV_per_atom": -1.542, "energy_above_hull_meV_per_atom": 122, "cohesive_energy_eV_per_atom": 4.21, "band_gap_eV": 1.69, "gap_is_direct": false, "least_direct_gap_eV": 1.71, "density_g_per_cm3": 3.4, "volume_Å3_per_atom": 35.49, "magnetic_order": "none", "dimensions_of_bonding": 2, "is_polar": false, "nearest_neighbours_Å": {"S–S": 1.99, "La–Br": 2.92}, "neighbours": {"La": "4 Br (2 at 2.92 and 2 at 3.00 Å) and 4 S at 2.98 Å", "S1": "1 S at 1.99 Å and 2 La at 2.98 Å", "S2": "1 S at 1.99 Å and 2 La at 2.98 Å", "Br": "2 La at 2.92 and 3.00 Å (99° apart)"}, "lowest_mixture_of_other_formulas": [{"formula": "LaBr3", "space_group": "P6_3/m", "share_of_atoms": 0.533, "formation_energy_eV_per_atom": -2.301, "structure_is_from": "the Materials Project"}, {"formula": "S", "share_of_atoms": 0.267}, {"formula": "LaS2", "space_group": "Pnma", "share_of_atoms": 0.2, "formation_energy_eV_per_atom": -2.184, "structure_is_from": "the Materials Project"}], "energy_above_that_mixture_meV_per_atom": 122}, "notes_on_the_results": {"notes": ["DFT reaches this structure both by itself and after a learned potential has taken the relaxation's first steps. No distortion of lower symmetry was looked for, except any that an order of spins or orbitals brings, so the crystal may be unstable against one.", "The crystal's relaxation moved far from the starting structure.", "Through its 4 S and 4 Br, La shares a face with 1 La, and edges with 2 La.", "The strongest bonds, judged by their lengths, form layers, and the shortest contact between those is Br–Br at 3.73 Å.", "The formation energy is relative to double hcp La, orthorhombic S₈ and solid Br₂.", "Another structure of this formula, one from Alexandria in space group P-1, lies 16 meV per atom below the crystal. That structure has a formation energy of −1.558 eV per atom and 35.4 Å³ per atom, and is listed with 10 atoms in its primitive cell. On its own mesh of k-points, that structure's gap is 1.8 eV in r²SCAN+rVV10.", "No moments survive from a start with parallel spins.", "The band gap is indirect, from a point near k = (0.06, 1, −0.36) to a point near k = (0.21, 1, 0.27). At their nearest, the two edges' k-points lie 0.23 Å⁻¹ apart. The least direct gap lies at the zone-boundary point k = (0, 1, 0.5). Here k is in the reciprocal axes of the conventional cell."]}, "run_times": {"relaxation_and_ground_state": ["The learned potential PET-MAD, first guess at the structure, which DFT may not use (10 atoms): 18 s on 4 vCPUs (Intel Xeon).", "r²SCAN+rVV10 single point, 2 runs (10 atoms, spin-polarised): 9 s (24 k-points) and 9 s (3×3×3 k-mesh) on 4 vCPUs (AMD EPYC).", "r²SCAN+rVV10 relaxation, 4 runs (10 atoms): from 7 s (120 k-points, 2 steps) to 18 s (3×3×3 k-mesh, 5 steps) on 16 vCPUs, summing to 49 s.", "r²SCAN+rVV10 single point with band energies, 3 runs (10 atoms, 36 k-points): from 4 s (bands at 82 k-points) to 11 s (bands at 54 k-points) on 16 vCPUs, summing to 24 s.", "Together these used 22 vCPU-minutes."]}}